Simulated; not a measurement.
{"formula": "BaPdP2O7", "space_group": "Pnma", "property": "band gap under pressure", "method": {"name": "r²SCAN, from cells of slightly less and more volume with the shape and atoms relaxed, at 0 K", "program": "dft", "known_error": "In our tests of r²SCAN on nine mostly stiff crystals without moments, the gap's dE/d ln V was on average 1.0 eV from the measured one and its dE/dP 7 meV per GPa, though a soft crystal's error per GPa can be many times that."}, "notes": ["The remaining notes are on the crystal's structure and ground state.", "In our tests on compounds of Rh, Ir, Pd, Pt or Au with oxygen or a halogen, the gap in r²SCAN was typically 30 to 50% narrower than HSE06's, which may itself be too wide."], "values": {"gap_slope_with_pressure_meV_per_GPa": null, "gap_slope_with_log_volume_eV": null, "least_direct_gap_slope_with_log_volume_eV": null, "hydrostatic_bulk_modulus_GPa": null}, "structure": {"cell": {"a": 13.947, "b": 6.101, "c": 7.549}, "sites": [["Ba", "4c", 0.2389, 0.25, 0.2503], ["Pd", "4a", 0, 0, 0], ["P", "4c", 0.1196, 0.25, 0.7245], ["P", "4c", 0.416, 0.25, 0.817], ["O", "4c", 0.024, 0.25, 0.6046], ["O", "4c", 0.2047, 0.25, 0.6049], ["O", "4c", 0.3452, 0.25, 0.9639], ["O", "8d", 0.0913, 0.5398, 0.2043], ["O", "8d", 0.1161, 0.0419, 0.841]], "relaxed_in": "r²SCAN", "starting_structure": "a calculated one from the Materials Project"}, "ground_state": {"method": "r²SCAN", "program": "dft", "energy_above_hull_meV_per_atom": 0, "band_gap_eV": 1.11, "magnetic_order": "none"}, "notes_on_the_results": {"notes": ["Under pressure the structure rearranges, with atoms moving by up to 0.18 Å, so the numbers that follow may be far off, and don't count as results. With 2% less and more volume (steps of 0.02 in ln V), and the shape and atoms relaxed, the pressure changes by +0.65 and −0.57 GPa, which is a bulk modulus of 30.5 GPa. Each 1% of volume changes a by 0.09%, b by 0.39% and c by 0.52%. The r²SCAN gap changes by −33 meV when squeezed and by +33 meV when stretched, so dE/d ln V is 1.64 eV and dE/dP is −53.7 meV per GPa. The least direct gap changes by −30 meV when squeezed and by +30 meV when stretched, so its dE/d ln V is 1.52 eV and its dE/dP is −49.8 meV per GPa."]}, "run_times": {"this_property": ["r²SCAN relaxation in a fixed cell, 8 runs (44 atoms, 64 k-points): from 32 s (4 steps) to 1.9 min (5 steps) on 16 vCPUs, summing to 7.3 min.", "r²SCAN single point with band energies, 3 runs (44 atoms, 18 k-points): from 16 s (bands at 34 k-points) to 23 s (bands at 33 k-points) on 16 vCPUs (AMD EPYC), summing to 57 s.", "Together these used 2.2 vCPU-hours."]}}